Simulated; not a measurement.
{"formula": "Ca2AgCuF8", "space_group": "P-1", "property": "orbital make-up of the electronic states", "method": {"name": "r²SCAN+U (U = 3 eV on Cu), with Löwdin's projections of the states", "program": "our DFT code", "known_error": "In our tests on eleven compounds of Cr to Ni, VASP's U, which acts on other orbitals than our DFT code's, gave the d states 1 to 9 points more of the valence edge, in one made the lowest empty state another band's, and moved the d states' centre up by up to 0.4 eV and the anion's p down by up to 0.6 in the five where those were compared, while another choice of orbitals often changes a share by 10 to 60% of itself."}, "notes": ["Our DFT code projects the states on free atoms' orbitals, made orthogonal by Löwdin's method, and our own script averages over energy, so counts and shares are approximate.", "A shell's centre is the mean energy of the middle 80% of its filled states, over all its element's atoms, and its marks are the means around their 10% and 90% points. Its count includes its share of the bonds, so a formally empty shell has one too.", "What a shell has below the lowest energy that is counted, as in the 2s bands of N, O and F, is left out, so its count can be short.", "Energies are from the valence-band top, and states are counted down to −12 eV. A shell may have gaps between its marks, so its centre is a mean and needn't be a level. Weight in a distant band can pull a mark far out, and the centre too.", "The U lowers the filled states of the shell that it acts on and raises the empty ones, so these figures depend on its size.", "The shares of the highest filled and the lowest empty state are means over any states that are degenerate with them. Those within 0.3 eV can differ, since a flatter band nearby can outweigh that state.", "The rest of the states lies in shells that aren't named, such as most elements' outer s, or in no orbital, as between the atoms. Most metals' empty p shells aren't projected on, so their neighbours' counts and shares take in part of that weight.", "The empty d shell of Ca is projected on for the shares, and not for the counts.", "The d shell of Ca is wide enough to take in part of the neighbours' states, so its weight in the filled states can be too high.", "The remaining notes are on the crystal's structure and ground state.", "r²SCAN+U can choose the wrong magnetic order, or give one to a crystal that really has none.", "Where Cu is beyond divalent, the gap and the moments can be false: r²SCAN with a U gave both to LaCuO₃, whose films are paramagnetic metals (Wang et al., arXiv:2504.07369, 2025)."], "caution": "The crystal's structure or ground state is in some doubt; see the notes after the results.", "values": {"filled_shells": {"Ag 4d": {"electrons_per_atom": 9.3, "centre_eV": -2.26, "lower_mark_eV": -4.7, "upper_mark_eV": -0.6}, "Cu 3d": {"electrons_per_atom": 9.1, "centre_eV": -3.09, "lower_mark_eV": -5.3, "upper_mark_eV": -1.4}, "F 2p": {"electrons_per_atom": 5.7, "centre_eV": -2.99, "lower_mark_eV": -4.6, "upper_mark_eV": -1.5}}, "shares_within_0.3_eV_of_the_valence_band_top_percent": {"F 2p": 52, "Ag 4d": 45, "Ca 3d": 1, "the rest": 2}, "shares_within_0.3_eV_of_the_conduction_band_bottom_percent": {"Ag 4d": 59, "F 2p": 38, "Ca 3d": 1, "the rest": 2}, "shares_of_the_highest_filled_state_percent": {"F 2p": 54, "Ag 4d": 44, "the rest": 2}, "shares_of_the_lowest_empty_state_percent": {"Ag 4d": 59, "F 2p": 37, "Ca 3d": 1, "the rest": 2}}, "structure": {"cell": {"a": 3.903, "b": 5.325, "c": 7.79, "alpha": 82.4, "beta": 88.92, "gamma": 82.18}, "sites": [["Ag", "1a", 0, 0, 0], ["Ca", "2i", 0.4971, 0.49, 0.2558], ["Cu", "1b", 0, 0, 0.5], ["F", "2i", 0.053, 0.2681, 0.7782], ["F", "2i", 0.0572, 0.225, 0.2945], ["F", "2i", 0.4075, 0.7616, 0.4716], ["F", "2i", 0.449, 0.7464, 0.9745]], "relaxed_in": "r²SCAN+U (U = 3 eV on Cu)", "starting_structure": "a calculated one from the Alexandria database"}, "ground_state": {"method": "r²SCAN+U", "program": "our DFT code", "energy_above_hull_meV_per_atom": 37, "magnetic_order": "ferrimagnetic"}, "notes_on_the_results": {"notes": ["The remaining notes are on the crystal's structure and ground state.", "The electrons with a U may settle in several states, and this is the lowest that a search found in this cell.", "The crystal has moments on Ag, which has no U, and in our tests on such compounds the gap in r²SCAN+U was typically a third of HSE06's."]}, "run_times": {"this_property": ["Our DFT code, r²SCAN+U single point with density of states, 2 runs (12 atoms, 140 k-points, 1,078-point k-mesh for the density of states, spin-polarised): 74 to 75 s each on 16 vCPUs (AMD EPYC).", "Of these, the runs added for the analysis of the shells (methods run: r²SCAN+U) used 20 vCPU-minutes.", "Of these, the runs added for the analysis of the band edges (methods run: r²SCAN+U) used 20 vCPU-minutes.", "A calculation may also rest on runs that weren't added for it."]}}